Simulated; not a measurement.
{"formula": "AgCu2PS4", "space_group": "Pmn2_1", "property": "point defect", "of": {"defect": "interstitial S"}, "method": {"name": "r²SCAN supercell at one k-point, searched from several starting structures in PBEsol, corrected for its size, and set against HSE06's band edges", "program": "VASP 6.6.1, with our DFT code for the band edges and the permittivity, and pydefect 0.10.1 for the correction", "known_error": "This sort of defect wasn't checked systematically, but donors' levels deeper than 0.1 eV were 0.4 eV from measured ones on average, and anion vacancies' 0.6 eV; formation energies were 0.5 eV off for Schottky and Frenkel pairs, nearly all in halides, and a like calculation of neutral oxygen vacancies was 0.8 eV off."}, "notes": ["Charges from +2 to −2 were calculated, in a supercell of 64 atoms whose images lie 11.6 Å apart. There, at one mean-value k-point, away from Γ, VASP relaxed 18 defect structures with PBEsol, and then, with r²SCAN, the best at each charge that the defect held. A relaxation stops, often at its first step in the second functional, once it is predicted to gain under 4 meV more in the first or 8 meV in the second, and that gain is counted. One that runs out of steps may have up to 50 meV left. The size correction (after Kumagai and Oba) uses a static permittivity of 9.3 to 9.8 by axis.", "The remaining notes are on the crystal's structure and ground state.", "r²SCAN puts Cu's and Ag's filled d levels too high, so such a compound's gap is typically 0.6 to 1.1 eV too narrow, and can close."], "caution": "Some of these results are doubtful; see the notes after them.", "values": {"host_band_gap_eV": 2.42, "stable_charges": [1, 0, -2], "transition_levels": [{"charges": "+1/0", "above_valence_band_eV": 0.65, "below_conduction_band_eV": 1.77}, {"charges": "0/-2", "above_valence_band_eV": 1.93, "below_conduction_band_eV": 0.5}], "formation_energy_with_fermi_level_at_valence_band_top_eV": {"+1": 1.34, "0": 1.99, "-1": 4.07, "-2": 5.84}, "formation_energy_with_fermi_level_in_mid_gap_eV": 1.99, "growth_for_these_energies": {"favours_the_defect": "most", "chemical_potentials_from_elements_at_0_K_eV": {"S": 0.0}, "in_equilibrium_with": ["elemental S"]}, "opposite_growth": {"chemical_potentials_from_elements_at_0_K_eV": {"S": -0.51}, "in_equilibrium_with": ["elemental Ag", "solid Cu₃PS₄ from the Materials Project", "solid Cu₂P₇ from the Materials Project"], "adds_to_formation_energy_eV": 0.51}, "unpaired_electrons": {"+1": 1, "0": 0, "-2": 0}, "capture_of_a_carrier": {"charge_before": -2, "captures": "hole", "zero_phonon_line_eV": 1.77, "relaxation_energy_eV": 0.21, "mean_phonon_energy_meV": 29, "huang_rhys_factor": 7.1, "classical_barrier_to_nonradiative_capture_eV": 2.98, "emission_peak_if_radiative_eV": 1.56, "emission_width_at_300_K_eV": 0.25}}, "structure": {"cell": {"a": 7.634, "b": 6.267, "c": 6.176}, "sites": [["Ag", "2a", 0, 0.1481, 0], ["Cu", "4b", 0.2486, 0.3189, 0.501], ["P", "2a", 0, 0.813, 0.5087], ["S", "2a", 0, 0.1344, 0.5936], ["S", "2a", 0, 0.7789, 0.1741], ["S", "4b", 0.2204, 0.6624, 0.6334]], "relaxed_in": "r²SCAN", "starting_structure": "a calculated one from the Materials Project"}, "ground_state": {"method": "r²SCAN", "program": "our DFT code", "energy_above_hull_meV_per_atom": 0, "magnetic_order": "none"}, "notes_on_the_results": {"notes": ["Aligned by the mean electrostatic potential, HSE06's valence-band top lies 0.68 eV below r²SCAN's, and its conduction-band bottom 0.20 eV above r²SCAN's, whose gap is 1.53 eV with the supercell's settings. Unless it is said below, a deep level stays put while those edges move, so its depth changes by that edge's shift.", "The level (0/−2) takes more than one electron at once (negative U), and there the charge −1 lies 0.16 eV higher.", "At a charge of −2, it has 1 P at 2.18 Å, 2 Cu at 2.29 to 2.39 Å and 1 Ag at 2.38 Å, and one Ag atom has moved 1.4 Å off its site. At a charge of 0, it has 1 S at 1.98 Å and 1 Cu at 2.32 Å, and one S atom has moved 1.0 Å away from it. At a charge of +1, with one unpaired electron and 52% of the atoms' spin on one Cu and two S, it has 1 S at 1.96 Å and 1 Cu at 2.32 Å, and one S atom has moved 0.8 Å away from it.", "At a charge of −2 the defect can capture a hole from the valence-band top, which frees 1.77 eV. The atoms then move, by 3.6 amu^½ Å in mass-weighted distance, and give 0.21 eV to phonons, so the emission peaks at 1.56 eV. Of that relaxation, 0.04 eV is the correction for the cell's size, mostly for the ions' polarisation beyond it. The motion and its forces are only those within the cell. By the forces that set off that motion, the phonons' mean energy is 29 meV, and so the Huang–Rhys factor is 7.1. That makes the band 0.18 eV wide at half its height in the cold, and 0.25 eV at 300 K. The two states' parabolas cross 3.0 eV up, which is the classical barrier to capture without light. Any error in HSE06's gap passes into these energies. This capture is at the level (−1/−2), 1.77 eV above the valence-band top and 0.65 eV below the conduction-band bottom. That isn't among the levels above, since the state at a charge of −1 misses being stable by 0.16 eV where it comes nearest. In that state, with one unpaired electron and 61% of the atoms' spin on two Cu and one S, it has 1 P at 2.22 Å, 2 Cu at 2.32 Å and 1 Ag at 2.41 Å, and one Ag atom has moved 1.3 Å off its site. Stiff modes rule the phonons' mean energy, so the Huang–Rhys factor is a lower bound. In our tests in GaN, this method's emission peaks were 0.15 to 0.9 eV too low.", "With the Fermi level at the valence-band top, the formation energy is 2.63 eV at a charge of +2. By these runs that charge is never stable, and in a larger cell the defect may not keep it.", "The level (+1/0) lies inside r²SCAN's own valence band, and would leave the gap if it moved with that edge to HSE06's. Each charge's spin was chosen in PBEsol, at a k-point that splits degenerate levels, so a higher one may be the true one. Only its likeliest places were calculated, so a lower one may have been missed. Only the nearest neighbours are listed, so longer bonds may be left out. HSE06 often makes so wide a gap too narrow, by a few tenths of an eV or, in the widest, by over 2 eV, so levels may lie further from one edge or both than is given, and one just inside the true gap may be missed. The edges' error also passes into the formation energies of charged states, and of those with a shallow or localised carrier."]}, "run_times": {"this_property": ["Our DFT code, r²SCAN single point (16 atoms, 36 k-points): 14 s on 4 vCPUs (AMD EPYC).", "Our DFT code, HSE06 single point with band energies (16 atoms, 36 k-points, bands at 4 k-points): 96 s on 16 vCPUs (AMD EPYC).", "Our DFT code, r²SCAN single point with band energies (16 atoms, 64 k-points, bands at 4 k-points): 18 s on 4 vCPUs (AMD EPYC).", "Our DFT code, r²SCAN DFPT Γ-point phonons, permittivity and Born charges with their ground state (16 atoms, 54 k-points, 54-point k-mesh for the density and further k-points of its own for the field's response): 81 s on 16 vCPUs (AMD EPYC).", "pydefect, finite-size charge corrections, 24 runs: 2 to 3 s each on 4 vCPUs (Intel Xeon), summing to 51 s.", "Its runs, timed or not, include those on the perfect crystal, and any on an element, but not those behind its hull of competing phases."]}}